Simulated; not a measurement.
{"series": "Ions by the loss of Me from AlMe(NH2)ₙ, in the gas", "what_changes": "the number of NH2 ligands, n", "about": "These values are gathered from the members' own records, and the series may have further members that aren't given here. A pair of members is compared in the methods that have both. The methods disagree on it if two put it in opposite orders, each by more than any stated margin, and it's otherwise too close to tell if one is within that margin. Signs are counted likewise. A percentage is null where the mean size is within the margin. Agreement between methods doesn't show that they're right.", "quantities": [{"quantity": "the threshold at 0 K of dissociative attachment, with the electron on what is lost, in eV", "methods_and_checks": ["A threshold is the least energy that an electron has to bring for the parts at rest, with no barrier or resonance calculated, and a negative one means that the step gives out energy. Single points in PySCF, in a triple-zeta basis with diffuse functions (quadruple zeta for CCSD(T)), on ωB97X-D3(BJ) structures, with a shared spin–orbit shift and, unless the value is vertical, zero-point energy. A member may never have been made. Each ion has the lowest form that any start reached. Other isomers weren't searched for, and may lie lower. Thresholds of attachment aren't checked against measurements."], "members": [{"member": "e⁻ + AlMe → Al + CH3⁻", "ωB97M-V": 3.07, "PBE0-D3(BJ)": 3.01, "r²SCAN-D4": 2.93, "B2GP-PLYP-D3(BJ)": 3.01, "CCSD(T)": 2.99}, {"member": "e⁻ + AlMe(NH2) → Al(NH2) + CH3⁻", "ωB97M-V": 1.47, "PBE0-D3(BJ)": 1.83, "r²SCAN-D4": 1.91, "B2GP-PLYP-D3(BJ)": 1.69, "CCSD(T)": 1.56}, {"member": "e⁻ + AlMe(NH2)2 → Al(NH2)2 + CH3⁻", "ωB97M-V": 3.72, "PBE0-D3(BJ)": 3.56, "r²SCAN-D4": 3.48, "B2GP-PLYP-D3(BJ)": 3.61, "CCSD(T)": 3.57}], "agreement": {"margin": 0.05, "all methods": {"on_each_member's_sign": {"agree": 3, "disagree": 0}, "on_each_pair's_order": {"agree": 3, "disagree": 0}}, "PBE0-D3(BJ) against ωB97M-V": {"on_each_member's_sign": {"agree": 3, "disagree": 0}, "on_each_pair's_order": {"agree": 3, "disagree": 0}, "mean_difference": 0.0467, "mean_absolute_difference_as_percent_of_the_mean_size": 7.0, "mean_absolute_difference_in_changes_between_members_as_percent_of_their_mean_size": 23.1}, "r²SCAN-D4 against ωB97M-V": {"on_each_member's_sign": {"agree": 3, "disagree": 0}, "on_each_pair's_order": {"agree": 3, "disagree": 0}, "mean_difference": 0.02, "mean_absolute_difference_as_percent_of_the_mean_size": 9.9, "mean_absolute_difference_in_changes_between_members_as_percent_of_their_mean_size": 30.2}, "B2GP-PLYP-D3(BJ) against ωB97M-V": {"on_each_member's_sign": {"agree": 3, "disagree": 0}, "on_each_pair's_order": {"agree": 3, "disagree": 0}, "mean_difference": 0.0167, "mean_absolute_difference_as_percent_of_the_mean_size": 4.7, "mean_absolute_difference_in_changes_between_members_as_percent_of_their_mean_size": 14.7}, "CCSD(T) against ωB97M-V": {"on_each_member's_sign": {"agree": 3, "disagree": 0}, "on_each_pair's_order": {"agree": 3, "disagree": 0}, "mean_difference": -0.0467, "mean_absolute_difference_as_percent_of_the_mean_size": 3.9, "mean_absolute_difference_in_changes_between_members_as_percent_of_their_mean_size": 10.7}}}, {"quantity": "the threshold at 0 K of dissociative ionisation, in eV", "methods_and_checks": ["A threshold is the least energy that an electron has to bring for the parts at rest, with no barrier or resonance calculated, and a negative one means that the step gives out energy. Single points in PySCF, in a triple-zeta basis with diffuse functions (quadruple zeta for CCSD(T)), on ωB97X-D3(BJ) structures, with a shared spin–orbit shift and, unless the value is vertical, zero-point energy. A member may never have been made. Each ion has the lowest form that any start reached. Other isomers weren't searched for, and may lie lower. The check that follows covers only the members that are marked as within it. On 16 measured thresholds of dissociative ionisation (of halomethanes, three hydrides and three carbonyls), ωB97M-V is off by a mean of 0.25 eV (2.1%), which passes the limit of 3% that was set beforehand, as do its trends."], "members": [{"member": "e⁻ + AlMe → Al⁺ + CH3 + 2 e⁻", "ωB97M-V": 8.78, "PBE0-D3(BJ)": 9.02, "r²SCAN-D4": 8.96, "B2GP-PLYP-D3(BJ)": 8.85, "CCSD(T)": 9.01}, {"member": "e⁻ + AlMe(NH2) → Al(NH2)⁺ + CH3 + 2 e⁻", "ωB97M-V": 10.01, "PBE0-D3(BJ)": 10.1, "r²SCAN-D4": 9.98, "B2GP-PLYP-D3(BJ)": 9.98, "CCSD(T)": 10.1}, {"member": "e⁻ + AlMe(NH2)2 → Al(NH2)2⁺ + CH3 + 2 e⁻", "ωB97M-V": 10.24, "PBE0-D3(BJ)": 10.2, "r²SCAN-D4": 10.11, "B2GP-PLYP-D3(BJ)": 10.17, "CCSD(T)": 10.28}], "agreement": {"margin": 0.05, "all methods": {"on_each_member's_sign": {"agree": 3, "disagree": 0}, "on_each_pair's_order": {"agree": 3, "disagree": 0}}, "PBE0-D3(BJ) against ωB97M-V": {"on_each_member's_sign": {"agree": 3, "disagree": 0}, "on_each_pair's_order": {"agree": 3, "disagree": 0}, "mean_difference": 0.0967, "mean_absolute_difference_as_percent_of_the_mean_size": 1.3, "mean_absolute_difference_in_changes_between_members_as_percent_of_their_mean_size": 19.2}, "r²SCAN-D4 against ωB97M-V": {"on_each_member's_sign": {"agree": 3, "disagree": 0}, "on_each_pair's_order": {"agree": 3, "disagree": 0}, "mean_difference": 0.00667, "mean_absolute_difference_as_percent_of_the_mean_size": 1.2, "mean_absolute_difference_in_changes_between_members_as_percent_of_their_mean_size": 21.2}, "B2GP-PLYP-D3(BJ) against ωB97M-V": {"on_each_member's_sign": {"agree": 3, "disagree": 0}, "on_each_pair's_order": {"agree": 3, "disagree": 0}, "mean_difference": -0.01, "mean_absolute_difference_as_percent_of_the_mean_size": 0.6, "mean_absolute_difference_in_changes_between_members_as_percent_of_their_mean_size": 9.6}, "CCSD(T) against ωB97M-V": {"on_each_member's_sign": {"agree": 3, "disagree": 0}, "on_each_pair's_order": {"agree": 3, "disagree": 0}, "mean_difference": 0.12, "mean_absolute_difference_as_percent_of_the_mean_size": 1.2, "mean_absolute_difference_in_changes_between_members_as_percent_of_their_mean_size": 13.0}}}, {"quantity": "the threshold at 0 K of dissociative attachment, with the electron on what remains, in eV", "methods_and_checks": ["A threshold is the least energy that an electron has to bring for the parts at rest, with no barrier or resonance calculated, and a negative one means that the step gives out energy. Single points in PySCF, in a triple-zeta basis with diffuse functions (quadruple zeta for CCSD(T)), on ωB97X-D3(BJ) structures, with a shared spin–orbit shift and, unless the value is vertical, zero-point energy. A member may never have been made. Each ion has the lowest form that any start reached. Other isomers weren't searched for, and may lie lower. Thresholds of attachment aren't checked against measurements."], "members": [{"member": "e⁻ + AlMe → Al⁻ + CH3", "ωB97M-V": 2.8, "PBE0-D3(BJ)": 2.43, "r²SCAN-D4": 2.22, "B2GP-PLYP-D3(BJ)": 2.66, "CCSD(T)": 2.61}, {"member": "e⁻ + AlMe(NH2)2 → Al(NH2)2⁻ + CH3", "ωB97M-V": 2.65, "PBE0-D3(BJ)": 2.55, "r²SCAN-D4": 2.47, "B2GP-PLYP-D3(BJ)": 2.6, "CCSD(T)": 2.54}], "agreement": {"margin": 0.05, "all methods": {"on_each_member's_sign": {"agree": 2, "disagree": 0}, "on_each_pair's_order": {"agree": 0, "disagree": 1}}, "PBE0-D3(BJ) against ωB97M-V": {"on_each_member's_sign": {"agree": 2, "disagree": 0}, "on_each_pair's_order": {"agree": 0, "disagree": 1}, "mean_difference": -0.235, "mean_absolute_difference_as_percent_of_the_mean_size": 8.6, "mean_absolute_difference_in_changes_between_members_as_percent_of_their_mean_size": 180.0}, "r²SCAN-D4 against ωB97M-V": {"on_each_member's_sign": {"agree": 2, "disagree": 0}, "on_each_pair's_order": {"agree": 0, "disagree": 1}, "mean_difference": -0.38, "mean_absolute_difference_as_percent_of_the_mean_size": 13.9, "mean_absolute_difference_in_changes_between_members_as_percent_of_their_mean_size": 266.7}, "B2GP-PLYP-D3(BJ) against ωB97M-V": {"on_each_member's_sign": {"agree": 2, "disagree": 0}, "on_each_pair's_order": {"agree": 1, "disagree": 0}, "mean_difference": -0.095, "mean_absolute_difference_as_percent_of_the_mean_size": 3.5, "mean_absolute_difference_in_changes_between_members_as_percent_of_their_mean_size": 60.0}, "CCSD(T) against ωB97M-V": {"on_each_member's_sign": {"agree": 2, "disagree": 0}, "on_each_pair's_order": {"agree": 1, "disagree": 0}, "mean_difference": -0.15, "mean_absolute_difference_as_percent_of_the_mean_size": 5.5, "mean_absolute_difference_in_changes_between_members_as_percent_of_their_mean_size": 53.3}}}]}